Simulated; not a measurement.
{"formula": "Rb2Tl3AgBr6", "space_group": "C2/m", "property": "Bader charges", "method": {"name": "r²SCAN+rVV10, with Bader's analysis of the density", "program": "our DFT code", "known_error": "In our tests on over 100 crystals, our DFT code's and VASP's mean charges of an element differed by 0.01 e in the median, and by about 0.3 e at most, in perchlorates, where our DFT code's match a calculation with all the electrons."}, "notes": ["A Bader charge is not an oxidation state: in a salt it's usually smaller, and in an alloy it also counts how the atoms share the space.", "Our own script averages the atoms' charges, and gives any maximum of the density on a bond between two like atoms of a non-metal or metalloid to those atoms.", "The values leave out spin–orbit coupling.", "The remaining notes are on the crystal's structure and ground state.", "r²SCAN+rVV10 puts Cu's and Ag's filled d levels too high, so such a compound's gap is typically 1 to 2 eV too narrow, and can close.", "With spin–orbit coupling a gap in r²SCAN+rVV10 is usually too narrow, so it needn't be nearer the real one than the gap without."], "structure": {"cell": {"a": 8.01, "b": 13.567, "c": 8.067, "beta": 109.02}, "sites": [["Rb", "4g", 0, 0.161, 0], ["Tl", "2c", 0, 0, 0.5], ["Tl", "4h", 0, 0.3226, 0.5], ["Ag", "2b", 0, 0.5, 0], ["Br", "4i", 0.2816, 0, 0.2648], ["Br", "8j", 0.2176, 0.3537, 0.2259]], "relaxed_in": "r²SCAN+rVV10", "starting_structure": "a calculated one from the Alexandria database"}, "values": {"mean_charges_e": {"Rb": 0.83, "Tl": 0.66, "Ag": 0.53, "Br": -0.69}, "mean_basin_volumes_Å3": {"Rb": 28.2, "Tl": 33.7, "Ag": 22.1, "Br": 39.1}}, "ground_state": {"method": "r²SCAN+rVV10", "program": "our DFT code", "energy_above_hull_meV_per_atom": 48, "magnetic_order": "none"}, "run_times": {"this_property": ["Our DFT code, r²SCAN+rVV10 single point with Bader charges (12 atoms, 96 k-points): 16 s on 16 vCPUs (Intel Xeon)."]}}